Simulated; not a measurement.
{"formula": "Zr3N", "space_group": "Cmme", "property": "surface energy and work function", "of": {"face": "(0 0 1)", "termination": "3 Zr, with Zr3N2 at 2.34 Å beneath it as cut"}, "method": {"name": "r²SCAN on a slab", "program": "dft", "known_error": "In our r²SCAN tests, work functions were 0.2 eV too low on average and up to 0.7 (37 faces of 16 crystals), and five elements' mean surface energies within 21% of measurement; compounds' are untested."}, "notes": ["The surface stress is rough: in our test on one face of a metal, it went from 0.8 to 1.9 N/m with the mesh and the thickness.", "The cut breaks 38.1 Zr–Zr (3.12 to 3.29 Å) bonds per nm², for the two new faces together.", "The slab is bare and stoichiometric. A learned potential (PET-OMat) chose its cut and starting positions, from which r²SCAN relaxed it. A reconstruction may have been missed, and no other thickness was tried."], "values": {"surface_energy_J_per_m2": 1.69, "work_function_eV": 3.57, "tensile_surface_stress_averaged_over_directions_N_per_m": 2.3, "outer_atoms_move_out_from_slab_middle_A": {"Zr": -0.12}}, "structure": {"cell": {"a": 4.568, "b": 13.799, "c": 9.167}, "sites": [["Zr", "4g", 0, 0.25, 0.1162], ["Zr", "4g", 0, 0.25, 0.6334], ["Zr", "8m", 0, 0.0801, 0.38], ["Zr", "8m", 0, 0.0871, 0.8775], ["N", "8m", 0, 0.0823, 0.6248]], "relaxed_in": "r²SCAN", "starting_structure": "a calculated one from the Alexandria database", "slab": {"atoms": 32, "thickness_A": 18.3, "surface_cell": {"a": 4.57, "b": 7.27, "gamma": 71.7}}}, "ground_state": {"method": "r²SCAN", "program": "dft", "energy_above_hull_meV_per_atom": 62, "magnetic_order": "none"}, "run_times": {"this_property": ["The learned potential PET-OMat, first guess at the structure, which DFT may not use (16 atoms): 7 s on 4 vCPUs (AMD EPYC).", "The learned potential PET-OMat, screening and relaxations of candidate slabs, 3 runs (at most 112 atoms): from 27 s (1 face) to 3.9 min (15 faces) on 16 vCPUs (AMD EPYC), summing to 5.2 min.", "r²SCAN relaxation in a fixed cell, 3 runs (cell with vacuum): from 46 s (32 atoms, 64 k-points, 5 steps) to 73 s (32 atoms, 32 k-points, 6 steps) on 16 vCPUs (Intel Xeon), summing to 3.1 min.", "r²SCAN single point, 6 runs: from 22 s (16 atoms, 720 k-points) to 2.3 min (16 atoms, 696 k-points) on 16 vCPUs, summing to 7.6 min.", "Together these used 4.3 vCPU-hours.", "These runs were for 3 cuts of its faces together."]}}